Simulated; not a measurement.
{"formula": "CaMn3Br8", "space_group": "R-3m", "property": "band gap", "method": {"name": "HSE06, without phonons or spin–orbit coupling", "program": "dft"}, "notes": ["Whether the gap is direct is judged in the zone of the magnetic cell, which is twice as large as the crystal's primitive cell and folds its bands.", "Excitations within a partly filled d shell can absorb light far below this gap.", "The remaining notes are on the crystal's structure and ground state.", "r²SCAN+U+rVV10 can choose the wrong magnetic order, or give one to a crystal that really has none."], "structure": {"cell": {"a": 7.894, "c": 18.83}, "sites": [["Ca", "3a", 0, 0, 0], ["Mn", "9e", 0.5, 0, 0], ["Br", "6c", 0, 0, 0.2534], ["Br", "18h", 0.1584, 0.8416, 0.5849]], "relaxed_in": "r²SCAN+U+rVV10 (U = 1.7 eV on Mn)", "starting_structure": "a guess, made by putting other elements into another crystal's structure, and relaxing or resizing it with learned potentials"}, "values": {"band_gap_eV": 4.41, "gap_type": "direct", "least_direct_gap_eV": 4.41, "sizes_of_the_largest_moments_within_atomic_spheres_μB": {"Mn": 4.58}}, "ground_state": {"method": "r²SCAN+U+rVV10", "program": "dft", "energy_above_hull_meV_per_atom": 12, "band_gap_eV": 3.76, "magnetic_order": "antiferromagnetic"}, "notes_on_the_results": {"notes": ["The remaining notes are on the crystal's structure and ground state.", "The crystal's relaxation began in space group C2/m with 12 atoms in the primitive cell, and ended within 0.03 Å of the higher symmetry of space group R-3m."], "on_the_method": {"known_error": "We have no test on such salts of divalent manganese, and in our tests on ten ionic halides without moments, to which it gave 4 to 6 eV, HSE06 was 1.1 to 2.6 eV narrower than the measured band gap."}}, "run_times": {"this_property": ["HSE06 single point with band energies (24 atoms, 15 k-points, bands at 7 k-points, spin-polarised): 83 s on 32 vCPUs (Intel Xeon)."]}}